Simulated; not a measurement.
{"formula": "Hf3TiO8", "space_group": "I-42m", "property": "point defect", "of": {"defect": "interstitial Ti"}, "method": {"name": "r²SCAN supercell at one k-point, searched from several starting structures in PBEsol, corrected for its size, and set against HSE06's band edges", "program": "VASP 6.6.1, with our DFT code for the band edges and the permittivity, and pydefect 0.10.1 for the correction", "known_error": "This sort of defect wasn't checked systematically, but donors' levels deeper than 0.1 eV were 0.4 eV from measured ones on average, and anion vacancies' 0.6 eV; formation energies were 0.5 eV off for Schottky and Frenkel pairs, nearly all in halides, and a like calculation of neutral oxygen vacancies was 0.8 eV off."}, "notes": ["Charges from +5 to 0 were calculated, in a supercell of 60 atoms whose images lie 9.5 Å apart. There, at one mean-value k-point, away from Γ, VASP relaxed eleven defect structures with PBEsol, and then, with r²SCAN, the best at each charge that the defect held. A relaxation stops, often at its first step in the second functional, once it is predicted to gain under 4 meV more in the first or 8 meV in the second, and that gain is counted. One that runs out of steps may have up to 50 meV left. The size correction (after Kumagai and Oba) uses a static permittivity of 17 to 56 by axis.", "Each charge's spin was chosen in PBEsol, at a k-point that splits degenerate levels, so a higher one may be the true one. Only its likeliest places were calculated, so a lower one may have been missed. Only the nearest neighbours are listed, so longer bonds may be left out.", "The remaining notes are on the crystal's structure and ground state.", "In a wide-gap oxide of Ti, V, Nb, Ta, Mo or W, the gap in r²SCAN is typically 0 to 15% below the measured edge of absorption, by our tests."], "caution": "Some of these results are doubtful; see the notes after them.", "structure": {"cell": {"a": 5.012, "c": 10.408}, "sites": [["Hf", "2a", 0, 0, 0], ["Hf", "4d", 0, 0.5, 0.25], ["Ti", "2b", 0, 0, 0.5], ["O", "8i", 0.208, 0.208, 0.1572], ["O", "8i", 0.2238, 0.2238, 0.4084]], "relaxed_in": "r²SCAN", "starting_structure": "an ordered model of a disordered alloy, made by putting other elements into a structure from the Materials Project or the Crystallography Open Database and relaxing it with the learned potential PET-OMat"}, "values": {"stable_charges": null, "transition_levels": null, "formation_energy_with_fermi_level_at_valence_band_top_eV": null, "formation_energy_with_fermi_level_in_mid_gap_eV": null}, "ground_state": {"method": "r²SCAN", "program": "our DFT code", "energy_above_hull_meV_per_atom": 35, "magnetic_order": "none"}, "notes_on_the_results": {"notes": ["The band edges are HSE06's, by our DFT code, 5.2 eV apart. Aligned by the mean electrostatic potential, HSE06's valence-band top lies 0.67 eV below r²SCAN's, and its conduction-band bottom 0.64 eV above r²SCAN's, whose gap is 3.84 eV with the supercell's settings. These values leave out spin–orbit coupling, which hardly changes the ground state's gap. Unless it is said below, a deep level stays put while those edges move, so its depth changes by that edge's shift.", "The defect's levels aren't settled, since at a charge of +3 the whole cell rearranged. Started from the same rearrangement, the perfect supercell gains nothing that matters in PBEsol, so the rearrangement is the defect's own, and reaches too far for this cell.", "The study goes on without counting those runs of the defect, so none of the numbers below is settled. As the Fermi level rises through the gap, the defect's charge goes from +5 to +4, then +2, then +1, then 0. (+5/+4) lies 0.62 eV above the valence-band top and 4.54 eV below the conduction-band bottom. (+4/+2) lies 3.53 eV above the valence-band top and 1.63 eV below the conduction-band bottom. It takes more than one electron at once (negative U), and there the charge +3 lies 0.30 eV higher. (+2/+1) lies 3.77 eV above the valence-band top and 1.39 eV below the conduction-band bottom. (+1/0) lies 4.17 eV above the valence-band top and 0.99 eV below the conduction-band bottom.", "At a charge of +4, it has 6 O at 1.81 to 2.08 Å, and one Ti atom has moved 1.3 Å away from it. At a charge of +5, with one unpaired electron and 77% of the atoms' spin on two O, it has 6 O at 1.81 to 2.06 Å, and one Ti atom has moved 1.4 Å away from it. At a charge of +2, it has 8 O at 2.07 to 2.30 Å. At a charge of +1, with one unpaired electron and 68% of the atoms' spin on one Ti, it has 8 O at 2.11 to 2.32 Å. At a charge of 0, it has 8 O at 2.12 to 2.32 Å.", "Formation energy, not settled: −0.72 eV with the Fermi level in mid-gap (−11.65 eV at the valence-band top and 3.97 eV at the conduction-band bottom), under the conditions of growth that favour the defect most, with a chemical potential, counted from the element at 0 K, of −1.98 eV for Ti, in equilibrium with solid HfO₂ from the Materials Project and solid Ti₅O₉. Under the conditions that favour it least, it costs 5.80 eV more. Where the energy is below zero, the defect would form until it had moved the Fermi level. These energies put the crystal 35 meV per atom above its competing phases of other formulas, so it is taken as level with them, which narrows the chemical potentials' range or fixes them.", "At a charge of +2 the defect can capture a hole from the valence-band top, which frees 3.23 eV. Its luminescence isn't settled, since its levels aren't, so these numbers are only for information. The atoms then move, by 1.9 amu^½ Å in mass-weighted distance, and give 0.67 eV to phonons, so the emission peaks at 2.56 eV. Of that relaxation, 0.32 eV is the correction for the cell's size, mostly for the ions' polarisation beyond it. The motion and its forces are only those within the cell. By the forces that set off that motion, the phonons' mean energy is 59 meV, and so the Huang–Rhys factor is 11. That makes the band 0.47 eV wide at half its height in the cold, and 0.52 eV at 300 K. The two states' parabolas cross 2.5 eV up, which is the classical barrier to capture without light. Any error in HSE06's gap passes into these energies. This capture is at the level (+3/+2), 3.23 eV above the valence-band top and 1.93 eV below the conduction-band bottom. That isn't among the levels above, since the state at a charge of +3 misses being stable by 0.30 eV where it comes nearest. In that state, with one unpaired electron and 72% of the atoms' spin on one Ti, it has 8 O at 2.01 to 2.31 Å.", "At a charge of +3 at least one starting structure didn't settle, or rearranged the whole cell, and is left out. Where Ti has a partly filled d or f shell, its levels are less sure, since r²SCAN misplaces such a shell. No run was made at a negative charge, since the search stops where PBEsol shows no level of the defect's own for more electrons, so such a state isn't ruled out. At a charge of +5 the correction for the cell's size is 1.9 eV. It takes the charge as a point, and hasn't been tested here at so high a charge, so what rests on that state is less sure than usual.", "These further numbers aren't settled. Another state at a charge of +3 isn't counted, since the whole cell rearranged. If it is counted, then by r²SCAN's own states, at +5, +4, +3, +2, +1 and 0, the uncounted state at a charge of +3 misses being stable by 0.06 eV."]}, "run_times": {"this_property": ["Our DFT code, HSE06 single point with band energies (12 atoms, 75 k-points, bands at 5 k-points): 58 s on 16 vCPUs (AMD EPYC).", "Our DFT code, r²SCAN single point with band energies (12 atoms, 147 k-points, bands at 4 k-points): 11 s on 4 vCPUs (AMD EPYC).", "Our DFT code, r²SCAN DFPT Γ-point phonons, permittivity and Born charges with their ground state (12 atoms, 75 k-points, 75-point k-mesh for the density and further k-points of its own for the field's response): 20 s on 16 vCPUs (AMD EPYC).", "Our DFT code, r²SCAN DFPT Γ-point phonons with their ground state (12 atoms, 288 k-points): 49 s on 16 vCPUs (AMD EPYC).", "pydefect, finite-size charge corrections, 17 runs: 2 to 3 s each on 4 vCPUs, summing to 36 s.", "Its runs, timed or not, include those on the perfect crystal, and any on an element, but not those behind its hull of competing phases."]}}